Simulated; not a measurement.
{"formula": "Ni2P", "space_group": "P-62m", "property": "surface energy and work function", "of": {"face": "(0 0 0 1)", "terminations": ["Ni3P, with Ni3P2 at 1.68 Å beneath it as cut", "Ni3P2, with Ni3P at 1.68 Å beneath it as cut"]}, "method": {"name": "r²SCAN on a slab", "program": "dft", "known_error": "In our r²SCAN tests, work functions were 0.2 eV too low on average and up to 0.7 (37 faces of 16 crystals), and five elements' mean surface energies within 21% of measurement; compounds' are untested."}, "notes": ["The slab has no spin, so any moment that Ni would take up at the face is left out.", "The surface stress is rough: in our test on one face of a metal, it went from 0.8 to 1.9 N/m with the mesh and the thickness.", "The cut breaks 30.8 Ni–Ni (2.59 to 2.64 Å) and 30.8 Ni–P (2.25 to 2.44 Å) bonds per nm², for the two new faces together.", "The slab's two sides differ, so its energy and stress are their means, and any pair of numbers is in the order of the terminations.", "The slab is bare and stoichiometric. A learned potential (PET-OMat) chose its cut and starting positions, from which r²SCAN relaxed it, with its middle held. A reconstruction may have been missed, and no other thickness was tried.", "The remaining notes are on the crystal's structure and ground state.", "A real form can lie above another if it is made at high pressure or temperature. DFT can also misrank two forms, as r²SCAN puts rutile above anatase, and hcp Co above bcc."], "structure": {"cell": {"a": 5.809, "c": 3.353}, "sites": [["Ni", "3f", 0.4009, 0, 0], ["Ni", "3g", 0.7412, 0, 0.5], ["P", "1a", 0, 0, 0], ["P", "2d", "1/3", "2/3", 0.5]], "relaxed_in": "r²SCAN", "starting_structure": "a measured one from the Crystallography Open Database", "slab": {"atoms": 36, "thickness_A": 13.4, "surface_cell": {"a": 5.81, "b": 5.81, "gamma": 120.0}}}, "values": {"mean_surface_energy_J_per_m2": 1.45, "work_function_eV": [4.73, 5.22], "mean_tensile_surface_stress_averaged_over_directions_N_per_m": 0.8, "outer_atoms_move_out_from_slab_middle_A": [{"Ni": -0.27, "P": 0.11}, {"Ni": -0.14, "P": 0.01}]}, "ground_state": {"method": "r²SCAN", "program": "dft", "energy_above_hull_meV_per_atom": 33, "magnetic_order": "none"}, "notes_on_the_results": {"notes": ["The remaining notes are on the crystal's structure and ground state.", "The crystal lies 33 meV per atom above another structure of this formula, one from Alexandria in space group Fm-3m."]}, "run_times": {"this_property": ["The learned potential PET-OMat, first guess at the structure, which DFT may not use (9 atoms): 8 s on 4 vCPUs (AMD EPYC).", "The learned potential PET-OMat, screening and relaxations of candidate slabs, 3 runs (at most 112 atoms): from 33 s (1 face) to 6.5 min (12 faces) on 16 vCPUs (AMD EPYC), summing to 8.2 min.", "r²SCAN relaxation in a fixed cell, 3 runs (cell with vacuum): from 29 s (36 atoms, 49 k-points, 4 steps) to 67 s (45 atoms, 36 k-points, 5 steps) on 16 vCPUs (AMD EPYC), summing to 2.5 min.", "r²SCAN single point, 3 runs (cell with vacuum): from 30 s (36 atoms, 100 k-points) to 79 s (45 atoms, 81 k-points) on 16 vCPUs (AMD EPYC), summing to 2.6 min.", "r²SCAN single point, 3 runs (9 atoms): from 22 s (2,000 k-points) to 2.3 min (2,430 k-points) on 4 vCPUs (AMD EPYC), summing to 4.2 min.", "Together these used 3.8 vCPU-hours.", "These runs were for 3 cuts of its faces together."]}}